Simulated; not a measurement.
{"formula": "TlGdMnS3", "space_group": "Cmcm", "property": "magnetic ground state among collinear orders", "method": {"name": "r²SCAN+rVV10", "program": "dft", "known_error": "On insulators without a U in our tests, it told rightly whether a magnet has a net moment or is an antiferromagnet in 124 of 135, missed measured ordered moments by 0.4 μB on average, and gave an order to 9 of 22 that really have none. Its competing phases and elements may have used any of our builds. Put on one zero, their energies agreed within 0.13 meV per atom in nine of ten, but about one magnetic run in fifty ended in another state."}, "notes": ["The moments are spins alone, and a site's is that within a sphere whose radius is about 0.4 of its atom's shortest bond.", "A label such as S2 counts that element's sites, in the structure's order.", "The values with spin–orbit coupling rest on a further run, with no atom moved and the spins started along c. All the others leave it out.", "Without a U, the gap in r²SCAN+rVV10 of a compound with moments on an open d shell can be several times too narrow."], "caution": "Some of these results are doubtful; see the notes after them.", "structure": {"cell": {"a": 4.023, "b": 13.741, "c": 10.747}, "sites": [["Tl", "4c", 0, 0.2577, 0.25], ["Gd", "4a", 0, 0, 0], ["Mn", "4c", 0, 0.544, 0.25], ["S", "4c", 0, 0.9447, 0.25], ["S", "8f", 0, 0.3706, 0.5611]], "relaxed_in": "r²SCAN+rVV10", "starting_structure": "a calculated one from the Open Quantum Materials Database"}, "values": {"magnetic_order": "antiferromagnetic", "kind_of_order_is_decided_in_this_method": true, "net_moment_μB_per_formula_unit": 0.0, "site_moments_μB": {"Gd": [6.96, -6.96], "Mn": [3.97, -3.97], "S2": [0.04, -0.04]}, "with_spin_orbit": {"sizes_of_spin_moments_μB": {"Gd": 6.94, "Mn": 3.97}}, "without_it_on_the_same_k_points": {"sizes_of_spin_moments_μB": {"Gd": 6.96, "Mn": 3.97}}, "list_of_orders": [{"order": "the ground state's order (spins opposed in all of the Mn–Mn pairs at 4.05 Å, none at 5.53 Å and half of the Gd–Mn pairs at 6.79 Å)", "energy_meV_per_magnetic_atom": -53}, {"order": "spins opposed in all of the Mn–Mn pairs at 4.05 Å, all at 5.53 Å and all of the Gd–Mn pairs at 6.79 Å", "energy_meV_per_magnetic_atom": -46}, {"order": "spins opposed in all of the Mn–Mn pairs at 4.05 Å, all at 5.53 Å and none of the Gd–Mn pairs at 6.79 Å", "energy_meV_per_magnetic_atom": -45}, {"order": "Gd opposed to Mn (spins opposed in none of the Mn–Mn pairs at 4.05 Å, none at 5.53 Å and all of the Gd–Mn pairs at 6.79 Å)", "energy_meV_per_magnetic_atom": -23}, {"order": "parallel spins", "energy_meV_per_magnetic_atom": 0}]}, "ground_state": {"method": "r²SCAN+rVV10", "program": "dft", "energy_above_hull_meV_per_atom": 48}, "notes_on_the_results": {"notes": ["By their coarse meshes of k-points, the list's energies can be several meV off.", "Mn spins are opposed in all of the Mn–Mn pairs at 4.02 Å and in none at 5.51 Å. Gd spins are opposed in all of the Gd–Gd pairs at 4.02 Å and in all at 5.37 Å.", "This is the lowest state found from 11 collinear starts. The list's distances and energies, per Gd or Mn atom, are from rougher runs with fewer k-points, on the structure relaxed from parallel spins. With the two compared states relaxed and with the full k-points, this state lies 56 meV per Gd or Mn atom below parallel spins. The list leaves out further states, from −31 up."]}}